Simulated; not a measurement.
{"formula": "La5Ge3", "space_group": "P6_3/mcm", "property": "cell", "units": {"volume": "Å³ per atom", "a": "Å", "c": "Å"}, "notes": ["A calculated cell leaves out zero-point and thermal expansion, unless its method names them.", "The starting structure is a calculated one from the Materials Project, with 16 atoms in the primitive cell.", "Each ground state has the lowest of a few collinear magnetic orders, which needn't be the real crystal's.", "A method without structure_from relaxed the crystal itself. Its time sums all of its runs on this crystal, with any search of magnetic orders. A method with structure_from starts from that ground state, whose runs its time leaves out, and so does one with relaxed_again_from, which then relaxes the crystal by its own method. Runs on elements and free atoms, which many crystals share, are mostly left out too. Machines differ, so like runs' times can differ severalfold. K-points are counted before symmetry."], "calculated": {"learned potentials": [{"method": "MACE-MPA-0 (a learned potential that was trained on PBE), at its own relaxed structure and not DFT's", "program": "UPET 0.3.1; MACE 0.3.16; ASE 3.30", "calculation": "a look by learned potentials", "values": {"volume": 29.92}, "vCPU_hours": 0.35, "longest_run": "The learned potentials MACE-MPA-0, PET-MAD, PET-OMat and PET-OMATPES, relaxation in each (4 atoms): 41 s on 4 vCPUs (AMD EPYC)", "time_is_shared_with": ["PET-OMATPES", "PET-OMat"]}, {"method": "PET-OMat (a learned potential that was trained on PBE), at its own relaxed structure and not DFT's", "program": "UPET 0.3.1; MACE 0.3.16; ASE 3.30", "calculation": "a look by learned potentials", "values": {"volume": 30.52}, "vCPU_hours": 0.35, "longest_run": "The learned potentials MACE-MPA-0, PET-MAD, PET-OMat and PET-OMATPES, relaxation in each (4 atoms): 41 s on 4 vCPUs (AMD EPYC)", "time_is_shared_with": ["PET-OMATPES", "MACE-MPA-0"]}, {"method": "PET-OMATPES (a learned potential that was trained on r²SCAN), at its own relaxed structure and not DFT's", "program": "UPET 0.3.1; MACE 0.3.16; ASE 3.30", "calculation": "a look by learned potentials", "values": {"volume": 30.62}, "vCPU_hours": 0.35, "longest_run": "The learned potentials MACE-MPA-0, PET-MAD, PET-OMat and PET-OMATPES, relaxation in each (4 atoms): 41 s on 4 vCPUs (AMD EPYC)", "time_is_shared_with": ["PET-OMat", "MACE-MPA-0"]}], "the local density approximation": [{"method": "LDA", "program": "our DFT code", "values": {"volume": 28.24, "a": 8.873, "c": 6.625}, "magnetic_order": "none", "vCPU_hours": 1.4, "longest_run": "Our DFT code, LDA single point (16 atoms, 96 k-points, spin-polarised, light settings): 2.4 min on 4 vCPUs (Intel Xeon)"}], "GGAs": [{"method": "AM05", "program": "VASP 6.6.1", "values": {"volume": 29.2, "a": 8.926, "c": 6.772}, "magnetic_order": "none"}, {"method": "BLYP", "program": "our DFT code", "values": {"volume": 32.4, "a": 9.129, "c": 7.182}, "magnetic_order": "none", "vCPU_hours": 1.4, "longest_run": "Our DFT code, BLYP single point (16 atoms, 80 k-points, spin-polarised, light settings): 2.4 min on 4 vCPUs (Intel Xeon)"}, {"method": "PBE", "program": "VASP 6.6.1", "values": {"volume": 30.6, "a": 9.027, "c": 6.938}, "magnetic_order": "none"}, {"method": "PBE", "program": "our DFT code", "values": {"volume": 30.63, "a": 9.035, "c": 6.931}, "magnetic_order": "none", "vCPU_hours": 1.5, "longest_run": "Our DFT code, PBE single point (16 atoms, 80 k-points, spin-polarised, light settings): 2.4 min on 4 vCPUs (Intel Xeon)"}, {"method": "PBEsol", "program": "our DFT code", "values": {"volume": 29.13, "a": 8.93, "c": 6.749}, "magnetic_order": "none", "vCPU_hours": 1.4, "longest_run": "Our DFT code, PBEsol single point (16 atoms, 96 k-points, spin-polarised, light settings): 2.1 min on 4 vCPUs (Intel Xeon)"}, {"method": "PBEsol", "program": "VASP 6.6.1", "values": {"volume": 29.1, "a": 8.92, "c": 6.756}, "magnetic_order": "none"}, {"method": "revPBE", "program": "our DFT code", "values": {"volume": 31.31, "a": 9.086, "c": 7.006}, "magnetic_order": "none", "vCPU_hours": 1.7, "longest_run": "Our DFT code, revPBE relaxation (16 atoms, 150 k-points, spin-polarised, 5 steps): 61 s on 16 vCPUs (AMD EPYC)"}, {"method": "RPBE", "program": "our DFT code", "values": {"volume": 31.58, "a": 9.107, "c": 7.033}, "magnetic_order": "none", "vCPU_hours": 2.3, "longest_run": "Our DFT code, RPBE single point (16 atoms, 80 k-points, spin-polarised, light settings): 2.3 min on 4 vCPUs (Intel Xeon)"}], "GGAs with dispersion forces": [{"method": "BEEF-vdW", "program": "VASP 6.6.1", "values": {"volume": 30.79, "a": 9.056, "c": 6.938}, "magnetic_order": "none"}, {"method": "optB86b-vdW", "program": "VASP 6.6.1", "values": {"volume": 29.65, "a": 8.963, "c": 6.82}, "magnetic_order": "none"}, {"method": "optB88-vdW", "program": "VASP 6.6.1", "values": {"volume": 30.22, "a": 8.996, "c": 6.9}, "magnetic_order": "none"}, {"method": "PBE+D3", "program": "our DFT code", "values": {"volume": 29.36, "a": 8.949, "c": 6.773}, "magnetic_order": "none", "vCPU_hours": 1.7, "longest_run": "Our DFT code, PBE+D3 single point (16 atoms, 96 k-points, spin-polarised, light settings): 94 s on 4 vCPUs (Intel Xeon)"}, {"method": "rev-vdW-DF2", "program": "VASP 6.6.1", "values": {"volume": 29.8, "a": 8.975, "c": 6.836}, "magnetic_order": "none"}, {"method": "revPBE+D3", "program": "our DFT code", "values": {"volume": 29.02, "a": 8.928, "c": 6.727}, "magnetic_order": "none", "vCPU_hours": 1.5, "longest_run": "Our DFT code, revPBE+D3 relaxation (16 atoms, 150 k-points, spin-polarised, 5 steps): 47 s on 16 vCPUs (Intel Xeon)"}, {"method": "rVV10", "program": "VASP 6.6.1", "values": {"volume": 31.11, "a": 9.085, "c": 6.963}, "magnetic_order": "none"}, {"method": "vdW-DF-cx", "program": "VASP 6.6.1", "values": {"volume": 29.18, "a": 8.933, "c": 6.756}, "magnetic_order": "none"}, {"method": "vdW-DF2", "program": "VASP 6.6.1", "values": {"volume": 33.04, "a": 9.219, "c": 7.183}, "magnetic_order": "none"}, {"method": "vdW-DF3-opt2", "program": "VASP 6.6.1", "values": {"volume": 29.65, "a": 8.964, "c": 6.817}, "magnetic_order": "none"}], "meta-GGAs": [{"method": "LAK", "program": "VASP 6.6.1", "values": {"volume": 32.18, "a": 9.137, "c": 7.123}, "magnetic_order": "ferromagnetic, undecided"}, {"method": "MS2", "program": "VASP 6.6.1", "notes": ["In our tests on magnetic metals, MS2's runs in VASP on one structure settled in states up to 0.17 eV per atom apart."], "values": {"volume": 29.71, "a": 8.954, "c": 6.846}, "magnetic_order": "ferromagnetic, undecided"}, {"method": "revTPSS", "program": "VASP 6.6.1", "values": {"volume": 29.68, "a": 8.984, "c": 6.794}, "magnetic_order": "none"}, {"method": "r²SCAN", "program": "our DFT code", "values": {"volume": 30.68, "a": 9.028, "c": 6.955}, "magnetic_order": "ferromagnetic, undecided", "vCPU_hours": 3.4, "longest_run": "Our DFT code, r²SCAN single point with band energies (16 atoms, 252 k-points, bands at 68 k-points, spin-polarised): 3.4 min on 4 vCPUs (Intel Xeon 6975P-C)"}, {"method": "r²SCAN", "program": "VASP 6.6.1", "values": {"volume": 30.71, "a": 9.019, "c": 6.975}, "magnetic_order": "ferromagnetic, undecided"}, {"method": "r²SCAN", "program": "ABINIT 10.8.3", "values": {"volume": 30.76, "a": 9.024, "c": 6.979}, "magnetic_order": "ferromagnetic, undecided"}, {"method": "r²SCAN+D3", "program": "our DFT code", "values": {"volume": 30.12, "a": 8.99, "c": 6.885}, "magnetic_order": "ferromagnetic, undecided", "vCPU_hours": 2.9, "longest_run": "Our DFT code, r²SCAN+D3 single point (16 atoms, 80 k-points, spin-polarised, light settings): 2.1 min on 4 vCPUs (Intel Xeon)"}, {"method": "r²SCAN+D4", "program": "our DFT code", "values": {"volume": 30.4, "a": 9.008, "c": 6.921}, "magnetic_order": "ferromagnetic, undecided", "vCPU_hours": 2.5, "longest_run": "Our DFT code, r²SCAN+D4 single point (16 atoms, 80 k-points, spin-polarised, light settings): 2.1 min on 4 vCPUs (AMD EPYC)"}, {"method": "r²SCAN+rVV10", "program": "our DFT code", "values": {"volume": 30.22, "a": 9.003, "c": 6.887}, "magnetic_order": "ferromagnetic, undecided", "vCPU_hours": 2.8, "longest_run": "Our DFT code, r²SCAN+rVV10 single point (32 atoms, 48 k-points, spin-polarised, light settings): 66 s on 16 vCPUs (Intel Xeon)"}, {"method": "SCAN", "program": "VASP 6.6.1", "values": {"volume": 30.26, "a": 9.095, "c": 6.758}, "magnetic_order": "ferromagnetic"}], "hybrid functionals": [{"method": "B3LYP", "program": "our DFT code", "values": {"volume": 32.0, "a": 9.116, "c": 7.114}, "magnetic_order": "none", "vCPU_hours": 33, "longest_run": "Our DFT code, B3LYP relaxation (16 atoms, 36 k-points, spin-polarised, 5 steps): 35 min on 16 vCPUs (Intel Xeon)"}, {"method": "HSE06", "program": "our DFT code", "values": {"volume": 30.66, "a": 9.027, "c": 6.951}, "magnetic_order": "ferromagnetic, undecided", "vCPU_hours": 16, "longest_run": "Our DFT code, HSE06 relaxation (16 atoms, 36 k-points, spin-polarised, 4 steps): 26 min on 16 vCPUs (AMD EPYC)"}, {"method": "HSE06", "program": "VASP 6.6.1", "values": {"volume": 30.75, "a": 9.038, "c": 6.954}, "magnetic_order": "none"}, {"method": "HSE06+D3", "program": "our DFT code", "values": {"volume": 28.83, "a": 8.883, "c": 6.75}, "magnetic_order": "ferromagnetic, undecided", "vCPU_hours": 18, "longest_run": "Our DFT code, HSE06+D3 relaxation (16 atoms, 36 k-points, spin-polarised, 5 steps): 23 min on 16 vCPUs (AMD EPYC)"}, {"method": "HSEsol", "program": "our DFT code", "values": {"volume": 29.76, "a": 8.946, "c": 6.87}, "magnetic_order": "ferromagnetic, undecided", "vCPU_hours": 21, "longest_run": "Our DFT code, HSEsol relaxation (16 atoms, 36 k-points, spin-polarised, 5 steps): 36 min on 16 vCPUs (Intel Xeon)"}, {"method": "PBE0", "program": "our DFT code", "values": {"volume": 30.75, "a": 9.019, "c": 6.985}, "magnetic_order": "ferromagnetic, undecided", "vCPU_hours": 16, "longest_run": "Our DFT code, PBE0 relaxation (16 atoms, 36 k-points, spin-polarised, 6 steps): 24 min on 16 vCPUs (AMD EPYC)"}, {"method": "r²SCAN0", "program": "our DFT code", "values": {"volume": 30.77, "a": 9.037, "c": 6.96}, "magnetic_order": "ferromagnetic, undecided", "vCPU_hours": 15, "longest_run": "Our DFT code, r²SCAN0 relaxation (16 atoms, 36 k-points, spin-polarised, 4 steps): 16 min on 16 vCPUs (AMD EPYC)"}, {"method": "r²SCANh", "program": "our DFT code", "values": {"volume": 30.71, "a": 9.03, "c": 6.958}, "magnetic_order": "ferromagnetic, undecided", "vCPU_hours": 13, "longest_run": "Our DFT code, r²SCANh relaxation (16 atoms, 36 k-points, spin-polarised, 4 steps): 16 min on 16 vCPUs (AMD EPYC)"}]}, "without_a_value": [{"methods": ["r²SCAN-L in VASP"], "why": "Our set-up doesn't run it."}, {"methods": ["OFR2 in VASP"], "why": "Our set-up doesn't run it."}]}